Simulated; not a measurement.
{"formula": "BaSn4(PO4)6", "space_group": "R-3", "property": "electronic permittivity and Born charges", "method": {"name": "HSE06 perturbation theory, with the ions held, on the structure from r²SCAN", "program": "dft", "known_error": "In our tests of HSE06 on 19 crystals without moments, the electronic permittivity was typically 2% from the measured one, and at worst 35% too low."}, "notes": ["The indices and the reflectance, at normal incidence, hold well below the gap and above the vibrations, and the polarisability is by Clausius and Mossotti's relation. A single permittivity is a mean over directions, and the single index and the reflectance follow from the mean electronic permittivity. The principal indices are listed lowest first, and the birefringence is their spread.", "Tensors have x along a and y in the plane of a and b, and a Born tensor is that of the atom at its site's listed position, with a row for each direction of the field. An element's sites are numbered in the structure's order.", "The structure's stability wasn't tested in HSE06.", "The values leave out spin–orbit coupling.", "The remaining notes are on the crystal's structure and ground state.", "The gap in r²SCAN is typically 20 to 30% too narrow, by our tests."], "structure": {"cell": {"a": 8.311, "c": 23.826}, "sites": [["Ba", "3a", 0, 0, 0], ["Sn", "6c", 0, 0, 0.1493], ["Sn", "6c", 0, 0, 0.3469], ["P", "18f", 0.002, 0.2904, 0.2506], ["O", "18f", 0.0224, 0.2112, 0.1953], ["O", "18f", 0.035, 0.8319, 0.0925], ["O", "18f", 0.0827, 0.859, 0.397], ["O", "18f", 0.0913, 0.8575, 0.7026]], "relaxed_in": "r²SCAN", "starting_structure": "a guess, made by putting other elements into another crystal's structure, and relaxing or resizing it with learned potentials"}, "values": {"electronic_permittivity": 2.7, "refractive_index": 1.64, "principal_refractive_indices": [1.635, 1.635, 1.659], "birefringence": 0.023, "reflectance_below_the_gap": 0.059, "electronic_polarisability_Å3_per_formula_unit": 41.0, "electronic_permittivity_tensor": [[2.67, 0, 0], [0, 2.67, 0], [0, 0, 2.75]], "born_charges_e": [{"site": "Ba", "mean": 2.71, "tensor": [[2.47, 0.06, 0], [-0.06, 2.47, 0], [0, 0, 3.19]]}, {"site": "Sn1", "mean": 4.5, "tensor": [[4.2, 0.15, 0], [-0.15, 4.2, 0], [0, 0, 5.1]]}, {"site": "Sn2", "mean": 4.42, "tensor": [[4.51, 0.39, 0], [-0.39, 4.51, 0], [0, 0, 4.23]]}, {"site": "P", "mean": 3.79, "tensor": [[3.81, -0.57, 0.11], [0.31, 3.76, 0.44], [0.43, 0.12, 3.78]]}, {"site": "O1", "mean": -1.79, "tensor": [[-1.35, 0.5, 0.62], [0.41, -1.63, -0.94], [0.47, -0.78, -2.4]]}, {"site": "O2", "mean": -1.9, "tensor": [[-1.18, 0.54, 0.17], [0.5, -2.81, -0.39], [0.18, -0.5, -1.7]]}, {"site": "O3", "mean": -1.77, "tensor": [[-1.57, 0.82, -0.45], [0.63, -2.35, 0.69], [-0.43, 0.82, -1.41]]}, {"site": "O4", "mean": -1.75, "tensor": [[-1.4, 0.37, -0.26], [0.19, -1.93, 0.73], [-0.13, 0.74, -1.93]]}]}, "ground_state": {"method": "r²SCAN", "program": "dft", "energy_above_hull_meV_per_atom": 0, "magnetic_order": "none"}, "run_times": {"this_property": ["HSE06 single point (35 atoms, 9 k-points): 24 s on 16 vCPUs (Intel Xeon).", "HSE06 DFPT permittivity and Born charges with their ground state (35 atoms, 9 k-points, further k-points of its own for the field's response): 62 s on 32 vCPUs (AMD EPYC).", "Together these used 39 vCPU-minutes."]}}